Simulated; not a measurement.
{"formula": "ScCrNi4", "space_group": "F-43m", "property": "optical response and colour of a metal", "method": {"name": "r²SCAN", "program": "dft", "known_error": "In our tests on 21 metals, its reflectance near 633 nm missed the measured one by 4 percentage points in the median, but by 19 to 28 in copper, TiN and AuAl₂, and in an earlier test by 38 in VN."}, "notes": ["The spectrum is that of independent particles, without local fields or spin–orbit coupling. The free electrons' damping isn't calculated, but taken as 0.1 eV. The transitions between bands are smeared by 0.1 eV, and their lifetimes, which would smooth peaks and dips, are left out.", "A reflectance is a flat surface's at normal incidence, and the colour is that of its mirror reflection in daylight. They and ε are means over polarisations. The film is free-standing and has that mean ε, and the sunlight is AM1.5G. The sphere is far smaller than the wavelength, and a value for a range is a mean over photon energy. The dip is the lowest clear local minimum from 390 to 750 nm, and its place is only rough.", "These are the figures of the magnetic order that is given, and can change much with that order. The plasma energy and colour can be far off if the moments are false.", "The lowest plasmon is taken as the first energy at which ε₁ rises through zero with an ε₂ under 2, or under 5 if that zero is sharp. The strongest peak of energy loss can lie far higher. Over 8 eV ε₁ often grazes zero, so the plasmon can be many eV wide, and another zero could have counted. Its energy hasn't been tested against measurement.", "The remaining notes are on the crystal's structure and ground state.", "r²SCAN puts the magnetic metals Cr, Fe and Co too low in energy beside many of their compounds, so one that has been made can seem unstable, most of all where that element is among its competing phases.", "r²SCAN can give a metal moments that are too large, or that the real one lacks, and can choose the wrong order."], "caution": "The crystal's structure or ground state is in some doubt; see the notes after the results.", "values": {"unscreened_plasma_energy_of_free_electrons_eV": 3.18, "lowest_plasmon_eV": 9.38, "interband_onset_eV": null, "reflectance_percent": {"450 nm": 51, "550 nm": 60, "633 nm": 62, "650 nm": 64}, "permittivity_at_633_nm": {"ε1": -8.0, "ε2": 19}, "dip_in_reflectance": {"wavelength_nm": 400, "reflectance_percent": 44}, "interband_ε2": {"0.5 eV": 90, "0.75 eV": 91, "1 eV": 63, "1.25 eV": 40, "1.5 eV": 30, "2 eV": 19, "3 eV": 11, "5 eV": 7.3}, "plasmonic_quality_−ε1/ε2_at_633_nm": 0.41, "colour_CIELAB": {"L*": 82, "a*": -2, "b*": 7, "C*": 7}, "sunlight_absorbed_by_an_opaque_piece_percent": 35, "daylight_through_a_10_nm_film_percent": 24, "absorption_of_a_small_sphere_in_water_um2_per_um3": {"400 to 700 nm": 18, "700 to 1350 nm": 3.9}, "mean_interband_ε2_from_800_to_2500_nm": 62}, "structure": {"cell": {"a": 6.738}, "sites": [["Sc", "4a", 0, 0, 0], ["Cr", "4c", 0.25, 0.25, 0.25], ["Ni", "16e", 0.6245, 0.6245, 0.6245]], "relaxed_in": "r²SCAN", "starting_structure": "a calculated one from the Alexandria database"}, "ground_state": {"method": "r²SCAN", "program": "dft", "energy_above_hull_meV_per_atom": 21, "magnetic_order": "ferromagnetic", "kind_of_order_is_decided_in_this_method": false}, "notes_on_the_results": {"notes": ["The mean ε₁ first rises through zero at 0.35 eV, but with an ε₂ of 99 that is too damped to count as a plasmon. The lowest zero that is sharp, or has little loss, is the plasmon at 9.38 eV.", "The mean ε₂ of the transitions between bands is already over 1 at 0.3 eV, the lowest energy that is looked at, so no onset is given. A clear window, in which it stays under 1 just above the plasmon, is looked for only where the plasmon lies under 5 eV.", "The absorption of a small sphere of it in water has no strong, clear peak between 0.5 and 5 eV, but rises to 74 μm² per μm³ by 5 eV. The sphere's plasmon needs ε₁ near −3.5 and a small ε₂.", "The remaining notes are on the crystal's structure and ground state.", "The magnetic order is undecided, since the lowest states are too close to rank with confidence."]}, "run_times": {"this_property": ["r²SCAN single point with independent-particle optics (6 atoms, 12×12×12 k-mesh, 107 bands, k·p interpolation between the k-points, spin-polarised): 3.4 min on 4 vCPUs (Intel Xeon)."]}}